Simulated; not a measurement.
{"formula": "C28H28N2O4", "space_group": "P-1", "property": "electric field gradients and quadrupole couplings", "method": {"name": "r²SCAN+rVV10", "program": "dft", "known_error": "In our tests on 74 crystals, 83 quadrupole couplings of various elements lay typically 10% from the measured ones, and within 25% four times in five, though small ones can be far off."}, "notes": ["The gradients are for atoms at rest. Vzz is the tensor's principal value of largest size. A coupling is the size of eQVzz/h, for the isotope's tabulated quadrupole moment Q (Stone, IAEA, INDC(NDS)-0833, 2021). A site's number counts its element's sites in the structure's order.", "Our tests had no ²H, and no ¹⁴N in a molecule. Where water or a CH₃, NH₃ or NH₄ group turns, a measured coupling is an average, and can be far smaller.", "The remaining notes are on the crystal's structure and ground state.", "In a crystal of molecules, the gap in r²SCAN+rVV10 was typically 35 to 45% narrower than by G₀W₀ in our tests."], "caution": "Some of these results are doubtful; see the notes after them.", "values": {"sites": {"C1": {"Vzz_1e21_V_per_m2": 2.95, "asymmetry": 0.14}, "C2": {"Vzz_1e21_V_per_m2": 4.34, "asymmetry": 0.11}, "C3": {"Vzz_1e21_V_per_m2": 2.61, "asymmetry": 0.39}, "C4": {"Vzz_1e21_V_per_m2": -3.24, "asymmetry": 0.21}, "C5": {"Vzz_1e21_V_per_m2": -0.73, "asymmetry": 0.46}, "C6": {"Vzz_1e21_V_per_m2": 1.07, "asymmetry": 0.88}, "C7": {"Vzz_1e21_V_per_m2": 2.1, "asymmetry": 0.22}, "C8": {"Vzz_1e21_V_per_m2": 2.62, "asymmetry": 0.28}, "C9": {"Vzz_1e21_V_per_m2": 2.06, "asymmetry": 0.42}, "C10": {"Vzz_1e21_V_per_m2": 2.86, "asymmetry": 0.22}, "C11": {"Vzz_1e21_V_per_m2": 2.94, "asymmetry": 0.33}, "C12": {"Vzz_1e21_V_per_m2": 3.07, "asymmetry": 0.18}, "C13": {"Vzz_1e21_V_per_m2": 2.78, "asymmetry": 0.18}, "C14": {"Vzz_1e21_V_per_m2": 0.96, "asymmetry": 0.93}, "H1": {"Vzz_1e21_V_per_m2": 2.89, "asymmetry": 0.07, "isotope": "2H", "quadrupole_coupling_size_MHz": 0.2, "highest_NQR_line_MHz": 0.153}, "H2": {"Vzz_1e21_V_per_m2": 2.62, "asymmetry": 0.07, "isotope": "2H", "quadrupole_coupling_size_MHz": 0.181, "highest_NQR_line_MHz": 0.139}, "H3": {"Vzz_1e21_V_per_m2": 2.65, "asymmetry": 0.07, "isotope": "2H", "quadrupole_coupling_size_MHz": 0.183, "highest_NQR_line_MHz": 0.141}, "H4": {"Vzz_1e21_V_per_m2": 2.74, "asymmetry": 0.03, "isotope": "2H", "quadrupole_coupling_size_MHz": 0.19, "highest_NQR_line_MHz": 0.144}, "H5": {"Vzz_1e21_V_per_m2": 2.4, "asymmetry": 0.26, "isotope": "2H", "quadrupole_coupling_size_MHz": 0.166, "highest_NQR_line_MHz": 0.135}, "H6": {"Vzz_1e21_V_per_m2": 2.7, "asymmetry": 0.02, "isotope": "2H", "quadrupole_coupling_size_MHz": 0.187, "highest_NQR_line_MHz": 0.141}, "H7": {"Vzz_1e21_V_per_m2": 2.91, "asymmetry": 0.08, "isotope": "2H", "quadrupole_coupling_size_MHz": 0.201, "highest_NQR_line_MHz": 0.155}, "H8": {"Vzz_1e21_V_per_m2": 2.92, "asymmetry": 0.06, "isotope": "2H", "quadrupole_coupling_size_MHz": 0.202, "highest_NQR_line_MHz": 0.154}, "H9": {"Vzz_1e21_V_per_m2": 2.84, "asymmetry": 0.07, "isotope": "2H", "quadrupole_coupling_size_MHz": 0.196, "highest_NQR_line_MHz": 0.151}, "H10": {"Vzz_1e21_V_per_m2": 2.87, "asymmetry": 0.05, "isotope": "2H", "quadrupole_coupling_size_MHz": 0.198, "highest_NQR_line_MHz": 0.151}, "H11": {"Vzz_1e21_V_per_m2": 2.83, "asymmetry": 0.03, "isotope": "2H", "quadrupole_coupling_size_MHz": 0.195, "highest_NQR_line_MHz": 0.148}, "H12": {"Vzz_1e21_V_per_m2": 2.87, "asymmetry": 0.07, "isotope": "2H", "quadrupole_coupling_size_MHz": 0.198, "highest_NQR_line_MHz": 0.152}, "H13": {"Vzz_1e21_V_per_m2": 2.81, "asymmetry": 0.03, "isotope": "2H", "quadrupole_coupling_size_MHz": 0.194, "highest_NQR_line_MHz": 0.147}, "H14": {"Vzz_1e21_V_per_m2": 2.81, "asymmetry": 0.02, "isotope": "2H", "quadrupole_coupling_size_MHz": 0.194, "highest_NQR_line_MHz": 0.147}, "O1": {"Vzz_1e21_V_per_m2": 20.6, "asymmetry": 0.94, "isotope": "17O", "quadrupole_coupling_size_MHz": 12.7, "highest_NQR_line_MHz": 3.4}, "O2": {"Vzz_1e21_V_per_m2": 13.5, "asymmetry": 0.43, "isotope": "17O", "quadrupole_coupling_size_MHz": 8.34, "highest_NQR_line_MHz": 2.42}, "N": {"Vzz_1e21_V_per_m2": 9.68, "asymmetry": 0.89, "Vzz_axis": "towards a neighbouring O", "isotope": "14N", "quadrupole_coupling_size_MHz": 4.79, "highest_NQR_line_MHz": 4.65}}}, "structure": {"cell": {"a": 6.847, "b": 8.317, "c": 10.509, "alpha": 107.76, "beta": 106.96, "gamma": 91.17}, "sites": [["C", "2i", 0.006, 0.3748, 0.2696], ["C", "2i", 0.009, 0.9209, 0.1545], ["C", "2i", 0.0648, 0.5717, 0.8494], ["C", "2i", 0.0714, 0.7485, 0.5633], ["C", "2i", 0.0835, 0.0361, 0.9784], ["C", "2i", 0.1397, 0.2624, 0.5064], ["C", "2i", 0.1407, 0.6988, 0.6858], ["C", "2i", 0.2158, 0.209, 0.6304], ["C", "2i", 0.2175, 0.3889, 0.3434], ["C", "2i", 0.2705, 0.5944, 0.9235], ["C", "2i", 0.2814, 0.3311, 0.4557], ["C", "2i", 0.3509, 0.7228, 0.7646], ["C", "2i", 0.4144, 0.6727, 0.882], ["C", "2i", 0.4408, 0.2024, 0.6918], ["H", "2i", 0.0474, 0.4876, 0.1187], ["H", "2i", 0.1051, 0.0311, 0.2391], ["H", "2i", 0.1025, 0.8158, 0.1369], ["H", "2i", 0.1688, 0.1504, 0.0634], ["H", "2i", 0.1385, 0.8288, 0.4305], ["H", "2i", 0.1932, 0.9445, 0.9609], ["H", "2i", 0.3287, 0.4435, 0.3083], ["H", "2i", 0.3233, 0.5534, 1.0151], ["H", "2i", 0.4448, 0.3387, 0.5076], ["H", "2i", 0.4605, 0.7834, 0.7321], ["H", "2i", 0.4677, 0.1382, 0.7702], ["H", "2i", 0.4249, 0.3037, 0.0548], ["H", "2i", 0.5045, 0.1359, 0.609], ["H", "2i", 0.5223, 0.3312, 0.7413], ["O", "2i", 0.1581, 0.1289, 0.804], ["O", "2i", 0.215, 0.8068, 0.52], ["N", "2i", 0.0791, 0.1706, 0.6827]], "relaxed_in": "r²SCAN+rVV10", "starting_structure": "a measured one from the Crystallography Open Database"}, "ground_state": {"method": "r²SCAN+rVV10", "program": "dft", "energy_above_hull_meV_per_atom": 210, "magnetic_order": "none"}, "notes_on_the_results": {"notes": ["By Löwdin's projections, N's p orbital along the axis of Vzz holds 0.92 electrons, and the two across it 1.38 each on average. These counts move charge from anions to cations, so they compare only between sites with like neighbours, and to about 0.03 electron. In our tests such counts followed large changes of a gradient, but not always those of about 10%.", "Where the asymmetry is near 1, Vzz's sign and axis say little.", "The remaining notes are on the crystal's structure and ground state.", "Its volume ends 8% smaller than in the measured structure from which it began. The calculation leaves out thermal and zero-point expansion."]}, "run_times": {"this_property": ["r²SCAN+rVV10 single point with electric field gradients (62 atoms, 84 k-points): 23 s on 16 vCPUs (AMD EPYC).", "r²SCAN+rVV10 single point (62 atoms, 84 k-points): 27 s on 16 vCPUs (AMD EPYC).", "Together these used 13 vCPU-minutes."]}}